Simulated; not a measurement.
{"material": "amorphous SiO₂/largely crystalline HfO₂ with an oxide layer of 75% Ge and 25% Mg", "family": "dipole layers between amorphous silica and largely crystalline hafnia", "design": {"dopant": "Mg", "codopant": "Ge", "share": 75}, "added_cations_1e14_per_cm2": {"Ge": 5.44, "Mg": 1.81}, "method": "Learned potentials made this structure. NEP89 quenched the two films, and PET-MAD relaxed them, and then, with every mass set to 25 u, melted the middle of the stack at 5000 K, held it at 3200 K for 4.5 ps, cooled it to 1400 K in 9 ps and then to 100 K, and relaxed it. r²SCAN at 500 eV (PAW, Γ point, dipole correction) then relaxed it for up to 12 steps, towards 0.12 eV/Å. Atoms tagged 0 stayed where the potentials put them, and those tagged 2 moved as one body. The undoped stacks' and crystalline oxides' values were calculated beforehand in the DFT code, with the same PAW files. A threshold shift is the vacuum step of a blank, which is the same stack with a layer of HfO₂, less this stack's.", "check_against_measurements": "This method missed its check: for six elements, differences between mean shifts were 0.32 V off, where 0.25 was allowed and predicting no change gives 0.44. That supports a large change's direction, and not its size. The other quantities are unchecked. No measured shift was compared for Ge.", "limits": "There is no silicon channel, gate metal or fixed charge, and the layer was put at the interface by hand. The potentials have no explicit long-range electrostatics. PET-MAD's energies favour large dipoles more than r²SCAN's do, so it probably exaggerates differences between layers. The slab's free faces can set its gap. The melt's height is fixed by an assumed volume for each oxide, which the added thickness mostly repeats.", "note": "This is one small glass. Its step scatters from glass to glass by 0.6 to 1.2 V, depending on the layer, so only the mean of many is a prediction. A state's shares are as the DFT code divides it among the atoms, and another division would give other shares.", "zero_of_the_shifts": "The blank only adds HfO₂ to HfO₂, which should shift nothing, yet its vacuum step lies 0.26 ± 0.05 V from that of the stack with no layer, for an unknown cause. So the zero of these shifts is unsure by about that much, and those from the blank were mostly more negative than the measured ones. This layer's mean shift is negative from the blank and positive from the stack with no layer, so the calculation doesn't show which way it moves a threshold.", "threshold_shift_of_all_cells_V": {"mean": -0.193, "standard_error": 0.07, "cells": 127, "mean_from_the_stack_with_no_layer": 0.063}, "r2SCAN": {"vacuum_step_hafnia_less_silica_eV": -1.809, "slab_gap_eV": 3.791, "highest_filled_state_shares": {"Si": 0.01, "O": 0.96, "Hf": 0.03, "Ge": 0.01, "Mg": 0.0}, "lowest_empty_state_shares": {"Si": 0.0, "O": 0.4, "Hf": 0.6, "Ge": 0.0, "Mg": 0.0}, "threshold_shift_V": 0.648, "largest_force_left_eV_per_angstrom": 0.079, "dopants": {"Ge": {"effective_coordination_number": 4.23, "oxygen_bond_angstrom": 1.784, "share_of_its_oxygens_on_Si": 0.19, "share_of_its_oxygens_on_Hf": 0.67}, "Mg": {"effective_coordination_number": 4.45, "oxygen_bond_angstrom": 2.052, "share_of_its_oxygens_on_Si": 0.22, "share_of_its_oxygens_on_Hf": 0.56}}, "Si_O_Si_bridges": 43, "oxygens_on_one_Si": 10, "O_O_bonds": 0}, "structure_from_the_learned_potentials": {"cell_angstrom": [10.5, 10.5, 29.0], "elements": "Si Si O O Si O Si O Si Si O O O O O O Si O O Si O O Si O O O O O Si O O O O Si O O Si Si O O Si O Si Si O O Si Si O O O O O O Si O O O O O O O Si O O Si O Si Si O O Si O O O O O O Hf O Hf O O O Hf O O O O O O O Hf O O Hf O O O Hf O Hf Hf Hf Hf O Hf O Hf Hf O Hf O O O O O Hf O O Hf Hf O O Hf Hf O O O O O O O O O Hf Hf O O O Hf O Hf Hf Ge Ge Ge O O O O O Mg O O Mg Ge O O Ge Ge O O O O O", "tags": "0101000011100001110111100100111111100110000111000101011000111001111011102221111221112111112212221111212212212112212121122121211112111222112111121111111111111111111111", "positions_angstrom": [[4.026, 0.804, 6.066], [8.084, 3.78, 11.81], [7.85, 9.579, 5.22], [5.992, 7.684, 9.974], [6.425, 9.243, 5.978], [7.815, 1.216, 8.434], [9.622, 6.257, 5.895], [5.628, 2.714, 8.714], [4.395, 8.184, 9.746], [2.757, 2.522, 10.579], [1.325, 5.899, 11.553], [0.784, 2.546, 5.375], [5.471, 4.987, 5.427], [0.204, 5.222, 5.195], [9.85, 6.064, 7.514], [4.414, 7.408, 8.277], [6.848, 1.989, 9.54], [1.337, 10.12, 9.437], [6.724, 6.075, 7.488], [5.803, 6.589, 8.73], [0.035, 4.523, 9.755], [3.686, 3.796, 10.232], [0.555, 4.42, 11.355], [9.876, 7.841, 5.548], [8.093, 5.905, 5.386], [4.32, 9.778, 9.928], [2.8, 4.302, 5.315], [1.184, 4.244, 7.388], [5.058, 8.589, 13.514], [6.161, 0.942, 10.604], [1.653, 6.29, 8.882], [2.341, 1.993, 9.126], [7.726, 3.067, 10.384], [4.713, 4.015, 9.007], [5.596, 5.231, 9.559], [3.598, 0.368, 7.6], [8.024, 10.09, 8.344], [1.649, 6.982, 10.337], [4.874, 9.799, 12.456], [4.524, 2.376, 5.91], [1.084, 0.961, 5.678], [5.212, 10.276, 5.594], [9.383, 9.387, 5.79], [7.263, 1.421, 13.608], [9.575, 4.36, 11.998], [3.603, 1.374, 11.354], [1.238, 4.073, 5.776], [2.177, 0.593, 8.388], [4.113, 4.438, 7.567], [5.408, 7.232, 12.674], [6.049, 7.687, 5.579], [3.122, 7.614, 10.604], [2.629, 0.649, 5.198], [8.86, 9.654, 9.712], [3.518, 7.568, 15.828], [6.734, 9.429, 7.58], [9.28, 9.691, 7.395], [1.032, 0.646, 7.266], [7.986, 2.709, 12.992], [1.454, 3.044, 11.365], [0.362, 7.955, 10.33], [10.432, 10.447, 5.097], [4.257, 4.004, 6.01], [7.873, 0.065, 13.042], [6.292, 8.858, 14.549], [10.477, 9.531, 10.187], [10.374, 10.058, 11.702], [0.467, 5.274, 8.408], [4.775, 0.265, 11.154], [3.713, 8.326, 14.386], [8.564, 0.942, 17.438], [6.55, 6.152, 5.893], [5.463, 9.852, 23.091], [7.928, 8.433, 21.748], [2.913, 9.976, 23.204], [0.388, 8.205, 13.926], [5.069, 3.562, 15.3], [0.15, 1.174, 21.192], [1.926, 3.013, 17.922], [10.436, 10.004, 23.247], [9.764, 1.429, 22.894], [5.495, 8.21, 20.958], [0.179, 8.341, 21.243], [8.304, 3.974, 16.087], [9.532, 4.767, 22.761], [1.233, 4.376, 13.482], [3.092, 1.412, 17.669], [1.037, 10.041, 19.374], [2.752, 4.828, 17.893], [0.182, 4.847, 21.203], [3.024, 6.633, 23.132], [7.953, 4.581, 21.577], [4.612, 1.286, 19.325], [0.528, 3.092, 23.041], [8.397, 6.459, 23.222], [6.684, 10.037, 21.521], [10.344, 7.65, 17.427], [8.782, 8.752, 15.318], [5.386, 5.07, 21.067], [9.262, 9.161, 13.049], [5.492, 1.377, 21.285], [5.051, 8.581, 18.809], [4.168, 8.316, 22.643], [1.858, 3.088, 21.515], [9.507, 2.191, 16.11], [2.68, 8.342, 21.228], [1.569, 10.039, 21.598], [7.109, 6.301, 14.618], [4.22, 1.129, 22.895], [9.763, 0.931, 19.174], [10.1, 4.986, 17.827], [9.59, 8.108, 22.799], [0.337, 6.519, 23.103], [6.19, 10.204, 19.54], [2.758, 4.881, 21.288], [5.891, 1.798, 17.99], [5.745, 1.82, 23.903], [4.342, 4.92, 19.195], [2.047, 6.861, 15.787], [8.615, 3.039, 23.603], [6.894, 6.408, 21.705], [9.46, 4.455, 19.652], [8.003, 0.949, 22.173], [0.874, 3.188, 19.595], [4.287, 5.016, 22.797], [6.061, 4.997, 16.122], [3.686, 9.972, 19.193], [7.694, 6.522, 16.933], [1.047, 6.725, 19.56], [3.444, 3.093, 22.966], [8.748, 2.662, 19.627], [8.573, 6.43, 19.909], [5.854, 4.649, 18.017], [5.516, 6.845, 23.079], [2.698, 1.224, 21.374], [1.651, 6.543, 21.534], [6.674, 0.465, 16.827], [8.912, 9.683, 19.498], [5.976, 4.372, 23.583], [3.594, 3.018, 19.639], [2.116, 10.16, 17.684], [4.987, 0.645, 15.731], [9.832, 7.922, 19.347], [6.805, 2.886, 22.663], [7.238, 7.905, 15.744], [4.562, 1.983, 14.72], [1.343, 2.937, 14.419], [7.645, 1.438, 15.222], [5.663, 1.681, 13.365], [2.858, 2.037, 14.332], [3.525, 8.63, 17.097], [6.49, 8.874, 17.164], [1.398, 6.229, 17.665], [10.052, 6.285, 15.261], [0.971, 9.615, 16.181], [1.088, 6.258, 13.94], [0.044, 8.186, 15.701], [10.464, 1.805, 14.422], [0.952, 3.444, 16.112], [9.108, 5.501, 16.456], [7.005, 6.54, 12.832], [4.232, 6.858, 19.127], [0.44, 1.467, 17.569], [4.765, 6.526, 16.041], [8.306, 7.591, 12.389], [7.031, 4.99, 12.075]]}, "structure_after_r2SCAN": {"cell_angstrom": [10.5, 10.5, 29.0], "elements": "Si Si O O Si O Si O Si Si O O O O O O Si O O Si O O Si O O O O O Si O O O O Si O O Si Si O O Si O Si Si O O Si Si O O O O O O Si O O O O O O O Si O O Si O Si Si O O Si O O O O O O Hf O Hf O O O Hf O O O O O O O Hf O O Hf O O O Hf O Hf Hf Hf Hf O Hf O Hf Hf O Hf O O O O O Hf O O Hf Hf O O Hf Hf O O O O O O O O O Hf Hf O O O Hf O Hf Hf Ge Ge Ge O O O O O Mg O O Mg Ge O O Ge Ge O O O O O", "tags": "0101000011100001110111100100111111100110000111000101011000111001111011102221111221112111112212221111212212212112212121122121211112111222112111121111111111111111111111", "positions_angstrom": [[4.026, 0.804, 6.066], [8.047, 3.876, 11.777], [7.85, 9.579, 5.22], [5.993, 7.689, 9.962], [6.425, 9.243, 5.978], [7.815, 1.216, 8.434], [9.622, 6.257, 5.895], [5.628, 2.714, 8.714], [4.402, 8.197, 9.727], [2.726, 2.55, 10.557], [1.334, 5.934, 11.54], [0.784, 2.546, 5.375], [5.471, 4.987, 5.427], [0.204, 5.222, 5.195], [9.85, 6.064, 7.514], [4.412, 7.41, 8.263], [6.853, 2.004, 9.534], [1.347, 10.11, 9.432], [6.724, 6.075, 7.488], [5.794, 6.589, 8.722], [0.067, 4.526, 9.763], [3.659, 3.818, 10.206], [0.555, 4.454, 11.384], [9.876, 7.841, 5.548], [8.093, 5.905, 5.386], [4.327, 9.793, 9.897], [2.8, 4.302, 5.315], [1.184, 4.244, 7.388], [4.986, 8.678, 13.48], [6.16, 0.966, 10.599], [1.624, 6.331, 8.87], [2.298, 2.006, 9.113], [7.712, 3.098, 10.379], [4.713, 4.017, 9.002], [5.592, 5.233, 9.553], [3.598, 0.368, 7.6], [8.024, 10.09, 8.344], [1.644, 7.014, 10.327], [4.838, 9.891, 12.436], [4.524, 2.376, 5.91], [1.084, 0.961, 5.678], [5.212, 10.276, 5.594], [9.383, 9.387, 5.79], [7.177, 1.554, 13.584], [9.543, 4.432, 11.962], [3.584, 1.402, 11.31], [1.238, 4.073, 5.776], [2.177, 0.593, 8.388], [4.113, 4.438, 7.567], [5.332, 7.317, 12.646], [6.049, 7.687, 5.579], [3.121, 7.642, 10.578], [2.629, 0.649, 5.198], [8.855, 9.648, 9.709], [3.43, 7.685, 15.774], [6.734, 9.429, 7.58], [9.28, 9.691, 7.395], [1.032, 0.646, 7.266], [7.897, 2.863, 13.008], [1.447, 3.068, 11.382], [0.361, 7.99, 10.383], [10.432, 10.447, 5.097], [4.257, 4.004, 6.01], [7.807, 0.211, 13.003], [6.208, 8.968, 14.513], [10.477, 9.558, 10.183], [10.349, 10.157, 11.671], [0.467, 5.274, 8.408], [4.757, 0.304, 11.109], [3.627, 8.438, 14.335], [8.461, 1.081, 17.408], [6.55, 6.152, 5.893], [5.33, 9.973, 23.031], [7.796, 8.553, 21.688], [2.78, 10.096, 23.144], [0.293, 8.304, 13.876], [4.962, 3.683, 15.292], [0.024, 1.294, 21.14], [1.807, 3.141, 17.87], [10.303, 10.124, 23.187], [9.632, 1.55, 22.834], [5.35, 8.336, 20.899], [0.047, 8.451, 21.187], [8.203, 4.083, 16.03], [9.399, 4.887, 22.702], [1.132, 4.448, 13.434], [2.986, 1.552, 17.614], [0.914, 10.151, 19.318], [2.637, 4.947, 17.837], [0.053, 4.966, 21.151], [2.892, 6.754, 23.072], [7.82, 4.702, 21.518], [4.489, 1.416, 19.257], [0.395, 3.213, 22.981], [8.265, 6.579, 23.162], [6.552, 10.158, 21.461], [10.222, 7.735, 17.362], [8.681, 8.87, 15.285], [5.257, 5.183, 21.007], [9.187, 9.299, 12.998], [5.36, 1.497, 21.226], [4.901, 8.693, 18.75], [4.035, 8.436, 22.583], [1.725, 3.209, 21.455], [9.402, 2.299, 16.055], [2.548, 8.463, 21.168], [1.436, 10.159, 21.538], [7.035, 6.41, 14.563], [4.087, 1.25, 22.835], [9.655, 1.05, 19.125], [9.995, 5.074, 17.771], [9.457, 8.228, 22.739], [0.205, 6.639, 23.043], [6.05, 10.315, 19.468], [2.625, 5.001, 21.228], [5.786, 1.933, 17.952], [5.612, 1.94, 23.843], [4.224, 5.043, 19.136], [1.979, 6.947, 15.729], [8.482, 3.159, 23.543], [6.761, 6.528, 21.645], [9.346, 4.568, 19.596], [7.871, 1.069, 22.113], [0.748, 3.301, 19.543], [4.154, 5.137, 22.737], [5.978, 5.124, 16.073], [3.552, 10.101, 19.125], [7.61, 6.63, 16.883], [0.922, 6.836, 19.499], [3.311, 3.214, 22.906], [8.63, 2.776, 19.606], [8.464, 6.556, 19.856], [5.751, 4.801, 17.974], [5.383, 6.966, 23.019], [2.565, 1.345, 21.314], [1.518, 6.663, 21.474], [6.576, 0.576, 16.81], [8.8, 9.806, 19.455], [5.843, 4.492, 23.523], [3.47, 3.147, 19.595], [2.002, 10.296, 17.626], [4.901, 0.761, 15.709], [9.72, 8.045, 19.279], [6.672, 3.006, 22.604], [7.136, 8.012, 15.702], [4.479, 2.101, 14.698], [1.246, 3.009, 14.372], [7.546, 1.547, 15.201], [5.581, 1.815, 13.346], [2.774, 2.141, 14.307], [3.407, 8.751, 17.04], [6.385, 8.974, 17.126], [1.305, 6.36, 17.607], [9.968, 6.38, 15.204], [0.852, 9.71, 16.147], [1.015, 6.35, 13.899], [-0.076, 8.292, 15.641], [10.378, 1.867, 14.387], [0.847, 3.556, 16.048], [9.014, 5.609, 16.398], [6.942, 6.649, 12.772], [4.071, 6.977, 19.094], [0.346, 1.577, 17.518], [4.697, 6.672, 16.009], [8.22, 7.736, 12.356], [7.016, 5.117, 11.985]]}, "run_times": ["melt and quench of 2 cells with the learned potential PET-MAD, 64 runs (166 atoms): 1,960 to 6,501 s each on 4 vCPUs (AMD EPYC, Intel Xeon).", "r²SCAN relaxation, 128 runs (166 atoms): 92 to 930 s each on 16 vCPUs (AMD EPYC, Intel Xeon).", "HSE06 single point, 4 runs (166 atoms): 463 to 975 s each on 16 vCPUs (AMD EPYC, Intel Xeon)."]}